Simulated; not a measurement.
{"material": "amorphous Sn₅₂Zn₄₀W₈ oxide", "family": "amorphous oxide semiconductors", "design": {"base": "Sn", "second": "Zn", "second_percent": 40, "third": "W", "third_percent": 8, "fourth": null, "fourth_percent": 0}, "nominal_atomic_percent": {"O": 62.69, "Sn": 19.4, "W": 2.99, "Zn": 14.93}, "method": "One cell of this glass, which learned potentials quenched from the melt and DFT then relaxed. One cell's values scatter about the glass's. Springs kept the hot anions from pairing. So fast a quench leaves more disorder than a real glass has, and the composition may really crystallise or unmix. VASP then calculated the cells in r²SCAN+rVV10 at one k-point, without spin. A cell counts as relaxed if no force is over 0.15 eV/Å. A learned potential proposes how the ions follow a strain or a field, and directions in which it slides are pinned. That can leave one cell's modulus a fifth too high. The moduli are Voigt's averages, an upper bound. Neighbours are counted within 1.32 times the cation's usual distance to its three nearest anions, and their means are over the cations. The mean bond length averages each kind of bond's median. The formation energy is from the elements' crystals and molecules, whose runs had their own cutoff and k-meshes, with no correction. The electrons' responses are plain r²SCAN's. ε∞ is from our DFT code, by perturbation theory on a 3×3×3 mesh, with the cells as VASP had relaxed them. The ions' part of κ is VASP's, with Born charges from a finite field at one k-point. The spectrum is VASP's, of independent electrons on a 3×3×3 mesh, with the empty bands raised by HSE06's shift. Tauc's line is fitted where α is 30,000 to 200,000 per cm, and no gap is given where it ends well below the cells' lowest transitions. The index is at 633 nm, from our DFT code's ε∞, with that spectrum's dispersion.", "check_against_measurements": {"summary": "Against measurements on dense films and bulk glasses of oxides and oxynitrides, this method's mean error, and its root-mean-square error in a change, were: density 1% low and 5% (45 cases); Young's modulus 18% low and 21% (29 cases); index 1% high and 3% (34 cases); dielectric constant κ 3% low and 37% (76 cases); Tauc gap 13% low and 23% (31 cases, and 1 with no value). Over amorphous materials of all sorts, they were 1% high and 2% for 50 bond lengths, and 1% high and 13% for 53 coordination numbers. No formation energy or thermal conductivity was compared. Those cases had ε∞ from VASP's finite field at one k-point, so the index and κ with our DFT code's ε∞ haven't been compared with measurements.", "properties": {"density": {"bar": "met", "least_change_taken_as_resolved": "12%"}, "Young's modulus": {"bar": "missed, with an error in a change of 21% (23% among films), against a bar of 11% and 64% for predicting no change", "least_change_taken_as_resolved": "26%"}, "refractive index": {"bar": "missed, with an error in a change of 4.1% among films, against a bar of 3.5% and 19% for predicting no change", "least_change_taken_as_resolved": "7%"}, "dielectric constant κ": {"bar": "missed, with an error in a change of 37% (45% among films), against a bar of 15% and 90% for predicting no change", "least_change_taken_as_resolved": "57%"}, "mean bond length": {"bar": "missed, with an error in a change of 2.7% among films, against a bar of 2% and 22% for predicting no change", "least_change_taken_as_resolved": "4%"}, "mean coordination number": {"bar": "missed, with an error in a change of 13% (15% among films), against a bar of 10% and 69% for predicting no change", "least_change_taken_as_resolved": "17%"}}}, "atoms_in_the_cell": {"O": 64, "Sn": 20, "W": 3, "Zn": 15}, "density_g_per_cm3": 6.304, "mean_coordination": 5.211, "mean_bond_length_angstrom": 2.02, "formation_energy_ev_per_atom": -1.736, "static_dielectric_constant": 14.176, "refractive_index": 2.108, "tauc_gap_ev": 2.74, "electronic_dielectric_constant": 4.223, "hse06_gap_between_levels_at_gamma_ev": 2.314, "failures": ["It gave no elastic constants. They came out unstable, which this method's noise can cause."], "structure_from_the_learned_potential": {"cubic_cell_side_angstrom": 10.956, "positions_angstrom": {"O": [[3.756, 2.909, 2.068], [0.275, 9.047, 6.241], [8.579, 2.859, 3.469], [2.789, 3.126, 5.453], [3.952, 8.371, 1.758], [2.333, 8.927, 3.713], [3.177, 5.837, 9.482], [9.626, 6.896, 7.461], [9.406, 8.159, 1.329], [5.614, 10.072, 4.83], [0.953, 9.621, 1.702], [7.51, 7.323, 2.838], [2.365, 6.465, 5.394], [10.924, 3.384, 4.51], [8.04, 0.47, 5.924], [8.5, 5.466, 0.466], [4.33, 9.091, 9.787], [4.877, 5.9, 2.394], [6.683, 9.288, 1.103], [6.926, 4.377, 2.308], [0.866, 5.047, 6.872], [0.94, 6.937, 2.489], [10.386, 3.291, 1.579], [2.049, 2.798, 8.056], [2.001, 7.736, 0.146], [5.162, 3.551, 10.497], [7.646, 5.504, 5.17], [10.714, 2.387, 9.298], [7.561, 1.874, 8.747], [10.538, 6.25, 4.88], [7.874, 8.678, 5.489], [8.645, 10.781, 10.446], [7.27, 0.054, 3.076], [9.612, 10.37, 7.741], [5.847, 6.624, 10.865], [10.17, 9.079, 3.874], [6.751, 2.686, 5.789], [1.93, 0.011, 7.883], [0.65, 10.76, 10.111], [4.888, 1.901, 4.224], [9.365, 5.306, 2.919], [8.058, 2.497, 0.679], [1.203, 1.292, 2.704], [6.231, 10.003, 7.98], [5.445, 7.474, 4.869], [4.804, 4.821, 4.886], [4.954, 4.015, 7.734], [10.68, 5.554, 9.63], [3.65, 0.271, 1.554], [8.076, 7.605, 9.769], [5.889, 0.676, 0.275], [9.668, 0.335, 1.771], [9.437, 3.583, 6.756], [2.447, 0.302, 4.834], [10.582, 8.436, 9.812], [5.419, 7.01, 7.545], [2.28, 2.713, 10.897], [4.348, 1.214, 6.884], [1.563, 7.807, 8.087], [10.484, 0.503, 4.725], [7.978, 4.943, 8.789], [3.635, 0.793, 9.737], [1.94, 4.587, 3.025], [4.007, 9.155, 6.784]], "Sn": [[0.465, 9.561, 8.326], [7.532, 7.464, 0.75], [0.663, 7.036, 6.455], [4.646, 7.135, 9.354], [9.227, 4.413, 4.958], [6.05, 8.688, 6.424], [0.945, 10.384, 3.765], [6.283, 5.896, 3.835], [1.563, 1.471, 9.485], [4.782, 9.869, 0.668], [7.679, 0.446, 1.177], [4.202, 10.63, 8.145], [9.418, 9.954, 5.733], [9.925, 7.234, 3.147], [1.531, 4.592, 4.964], [10.308, 1.884, 3.166], [10.292, 9.785, 0.35], [6.544, 0.97, 4.699], [4.787, 3.068, 5.977], [4.208, 1.961, 0.392]], "W": [[8.616, 4.067, 1.638], [2.102, 8.159, 1.86], [9.113, 6.27, 9.039]], "Zn": [[7.868, 10.773, 8.595], [5.406, 4.907, 0.854], [1.566, 3.272, 1.656], [2.355, 1.457, 6.449], [3.347, 4.032, 8.803], [6.891, 9.059, 3.613], [0.063, 3.684, 7.926], [3.833, 4.49, 3.151], [8.231, 2.167, 6.951], [4.179, 6.407, 6.013], [1.323, 6.672, 9.646], [9.061, 1.975, 9.964], [3.257, 1.387, 3.296], [3.656, 9.727, 4.953], [6.419, 3.462, 8.903]]}}, "structure_relaxed_by_dft": {"cubic_cell_side_angstrom": 10.911, "positions_angstrom": {"O": [[3.768, 2.948, 2.037], [0.298, 9.001, 6.204], [8.524, 2.844, 3.456], [2.778, 3.095, 5.382], [3.964, 8.414, 1.831], [2.293, 8.826, 3.746], [3.151, 5.789, 9.452], [9.613, 6.886, 7.438], [9.365, 8.123, 1.323], [5.601, 10.041, 4.832], [0.99, 9.554, 1.691], [7.476, 7.296, 2.82], [2.374, 6.43, 5.343], [10.865, 3.354, 4.508], [8.016, 0.464, 5.912], [8.466, 5.461, 0.446], [4.289, 9.062, 9.747], [4.831, 5.923, 2.361], [6.658, 9.269, 1.079], [6.875, 4.367, 2.301], [0.906, 5.028, 6.862], [0.877, 6.909, 2.484], [10.329, 3.264, 1.559], [2.037, 2.767, 8.0], [2.077, 7.636, 0.177], [5.129, 3.552, 10.408], [7.6, 5.511, 5.151], [10.661, 2.342, 9.255], [7.505, 1.868, 8.719], [10.482, 6.216, 4.878], [7.857, 8.618, 5.49], [8.63, 10.729, 10.403], [7.24, 0.057, 3.063], [9.593, 10.31, 7.728], [5.808, 6.602, 10.812], [10.103, 9.056, 3.86], [6.748, 2.701, 5.757], [1.932, 10.902, 7.835], [0.691, 10.676, 10.082], [4.888, 1.905, 4.172], [9.313, 5.272, 2.915], [7.994, 2.481, 0.693], [1.197, 1.269, 2.688], [6.206, 9.964, 7.959], [5.408, 7.458, 4.843], [4.773, 4.809, 4.84], [4.921, 4.037, 7.661], [10.636, 5.486, 9.591], [3.626, 0.309, 1.548], [8.039, 7.614, 9.709], [5.865, 0.686, 0.262], [9.637, 0.317, 1.779], [9.398, 3.592, 6.752], [2.461, 0.275, 4.805], [10.573, 8.347, 9.785], [5.418, 6.965, 7.529], [2.26, 2.705, 10.835], [4.356, 1.218, 6.841], [1.604, 7.765, 8.059], [10.454, 0.508, 4.738], [7.923, 4.942, 8.748], [3.623, 0.795, 9.685], [1.879, 4.571, 2.991], [3.99, 9.095, 6.765]], "Sn": [[0.485, 9.495, 8.297], [7.487, 7.445, 0.732], [0.697, 7.003, 6.422], [4.594, 7.108, 9.315], [9.162, 4.389, 4.952], [6.036, 8.642, 6.407], [0.946, 10.329, 3.761], [6.235, 5.885, 3.809], [1.557, 1.447, 9.434], [4.748, 9.85, 0.666], [7.649, 0.428, 1.166], [4.188, 10.588, 8.098], [9.387, 9.904, 5.721], [9.854, 7.206, 3.151], [1.511, 4.565, 4.939], [10.261, 1.868, 3.167], [10.267, 9.728, 0.357], [6.525, 0.973, 4.686], [4.774, 3.064, 5.92], [4.194, 1.972, 0.376]], "W": [[8.566, 4.059, 1.627], [2.118, 8.086, 1.892], [9.08, 6.256, 9.013]], "Zn": [[7.841, 10.72, 8.572], [5.344, 4.884, 0.842], [1.525, 3.279, 1.612], [2.338, 1.44, 6.399], [3.33, 4.001, 8.755], [6.847, 9.022, 3.596], [0.069, 3.681, 7.922], [3.771, 4.521, 3.12], [8.207, 2.158, 6.941], [4.17, 6.36, 6.023], [1.299, 6.637, 9.63], [9.001, 1.995, 9.93], [3.235, 1.416, 3.28], [3.656, 9.632, 4.909], [6.397, 3.5, 8.826]]}}, "run_times": ["r²SCAN response to a field in our DFT code, 4 runs (99 to 102 atoms): 27 to 30 s each on one H100."]}